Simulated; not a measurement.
{"formula": "NpHAt2", "space_group": "R3m", "property": "refractive index and optical absorption", "method": {"name": "r²SCAN+rVV10 by independent particles, moved to HSE06's gap, without excitons, local fields, phonons or spin–orbit coupling", "program": "dft", "known_error": "We have no test on magnets, and in our tests on 54 other crystals with direct gaps over 1.2 eV, it missed the refractive index measured below the gap by 3% on average."}, "notes": ["Spin–orbit coupling, which is left out, splits a partly filled f shell, and may change the gap and this spectrum markedly.", "The onsets share the error of HSE06's gap. We have no test on such magnets, and in our tests on four magnetic dioxides of actinides HSE06 missed the measured gap by 0.3 eV on average.", "The remaining notes are on the crystal's structure and ground state.", "Nearly all the compounds of At from which the hull is built are copies of like elements' compounds, so a missing competing phase is likelier than usual.", "Spin–orbit coupling, left out unless a result names it, is strong in At. In our r²SCAN tests it raised four astatides' formation energies by 0.2 eV per At atom, lowered KAtF₄'s by as much, and narrowed the astatides' gaps by up to 0.9 eV.", "A partly filled 5f shell has several states in r²SCAN, and a calculation can end in one that is up to 0.1 eV per atom above the lowest, with another gap and another ranking of the magnetic orders.", "The ground state's moments on neptunium are the spins alone, without the orbital moments that spin–orbit coupling brings. The real moments on neptunium, and their order, may be quite different, or they may vanish.", "r²SCAN puts the filled 5f levels of neptunium too high and the empty ones too low, so the real gap may be much wider than r²SCAN's.", "With spin–orbit coupling a gap in r²SCAN+rVV10 is usually too narrow, so it needn't be nearer the real one than the gap without.", "r²SCAN+rVV10 can choose the wrong magnetic order, or give one to a crystal that really has none."], "caution": "Some of these results are doubtful; see the notes after them.", "values": {"refractive_index_at_long_wavelengths": 2.38, "electronic_permittivity": 5.68, "refractive_index_at_589_nm": 2.51, "refractive_index_at_589_nm_by_polarisation": {"across c": 2.5, "along c": 2.52}, "birefringence_at_long_wavelengths": 0.026, "birefringence_at_589_nm": 0.028, "abbe_number": 13, "onset_of_direct_absorption_at_1_per_μm_eV": 2.89, "onset_above_band_gap_eV": 0.07, "onset_of_direct_absorption_at_10_per_μm_eV": 2.99, "direct_absorption_at_589_nm_per_μm": 0, "efficiency_of_an_ideal_solar_cell_0.5_μm_thick_by_direct_absorption_percent": 5.7}, "structure": {"cell": {"a": 4.15, "c": 24.022}, "sites": [["Np", "3a", 0, 0, 0], ["H", "3a", 0, 0, 0.3321], ["At", "3a", 0, 0, 0.5726], ["At", "3a", 0, 0, 0.7608]], "relaxed_in": "r²SCAN+rVV10", "starting_structure": "a guess, made by putting other elements into another crystal's structure, with its cell estimated from like compounds, by learned potentials and a fit to DFT's volumes"}, "ground_state": {"method": "r²SCAN+rVV10", "program": "dft", "energy_above_hull_meV_per_atom": 0, "magnetic_order": "antiferromagnetic", "kind_of_order_is_decided_in_this_method": false}, "notes_on_the_results": {"notes": ["Every transition is moved up by 1.25 eV, which makes the least direct gap 2.84 eV, as in HSE06. That is also its band gap, to within 0.02 eV.", "The transition across r²SCAN+rVV10's least direct gap is weak: its Kane energy 2|p|²/m is 0.08 eV, as a mean over polarisations (0.13 across c and 0.00 along c). That is summed over the 2 transitions within about 0.03 eV of the lowest. The first transition at that point whose mean Kane energy is 1 eV or more lies 1.66 eV higher.", "The polarisations' onsets lie close together: their spread, from where one reaches 1 per μm to where all do, is 0.04 eV.", "Up to 10 eV, the mean ε₂, smoothed by 0.1 eV, has peaks of 1.7 at 3.1 eV and 10 at 7.2 eV.", "Sunlight (AM1.5G) offers 2.9 mA/cm² above the band gap of 2.82 eV, of which a film 500 nm thick on a mirror, with no reflection at its front, absorbs 2.5. With only the radiative loss of a perfect absorber with that gap, a film's efficiency would be 5.7%.", "In a magnet one shift for all transitions is crude, and those within an ion's own shell, which colour many such crystals, are missing. Its magnetic order, with its orbitals, has less symmetry than the given structure, and so adds to any difference between polarisations. Domains, or warmth, would average that part out. Local fields would lower the index and the absorption most for light polarised perpendicular to its layers. In our tests on four layered semiconductors, that index less the one within the layers was 0.2 to 0.6 too high, so a large birefringence may be half the real one, and a small one many times too small or of the wrong sign. With Np and At, spin–orbit coupling could lower the edge by anything from almost nothing to about 1.2 eV, and no value from this spectrum is corrected for that. If p, d or f levels of Np and At form a band edge, spin–orbit coupling mixes them, which can brighten a weak or forbidden transition, though not one that parity forbids. r²SCAN+rVV10 misplaces the f levels of Np, so the transitions from or to them are unreliable.", "The order of its spins splits polarisations that the given structure makes alike, so the spread of the onsets is unsure, and the birefringence may owe something to that order.", "The remaining notes are on the crystal's structure and ground state.", "The crystal's relaxation began in space group Cm with 4 atoms in the primitive cell, and ended within 0.03 Å of the higher symmetry of space group R3m.", "The ground state's band edges weren't searched for again with spin–orbit coupling, so its gap with that may be too wide.", "Its orders lie further apart than couplings of spins could put them, mostly by their fillings of the 5f orbitals, so the order is in doubt."]}, "run_times": {"this_property": ["HSE06 single point with band energies, 2 runs (16 atoms, 3×3×3 k-mesh, bands at 7 k-points, spin-polarised): 66 to 96 min each on 32 vCPUs (Intel Xeon).", "PBEsol+U single point, 2 runs (16 atoms, 8 k-points, spin-polarised): 33 s to 13 min each on 4 vCPUs (Intel Xeon).", "PBEsol+U search for the lowest filling of the orbitals (16 atoms, 8 k-points, spin-polarised, light settings): 16 min on 4 vCPUs (Intel Xeon).", "r²SCAN+rVV10 single point with independent-particle optics, with its SCF unconverged, 4 runs (16 atoms, 108 k-points, spin-polarised): from 12 min (1 k-point for the optics, 79 empty bands) to 30 min (132 empty bands) on 16 vCPUs (Intel Xeon), summing to 79 min.", "r²SCAN+rVV10 single point with independent-particle optics (16 atoms, 108 k-points, 132 empty bands, k·p interpolation between the k-points, spin-polarised): 81 min on 32 vCPUs (Intel Xeon).", "r²SCAN+rVV10 single point with independent-particle optics (16 atoms, 108 k-points, 1 k-point for the optics, 79 empty bands, spin-polarised): 87 min on 16 vCPUs (Intel Xeon).", "Together these used 176 vCPU-hours."]}}